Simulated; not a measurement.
{"formula": "GaAsO4", "space_group": "P3_121", "property": "relaxed structure and ground state", "method": {"name": "r²SCAN", "program": "VASP 6.6.1", "in_general": "The crystal is relaxed with density functional theory in VASP, a plane-wave PAW code, using r²SCAN, a meta-GGA functional, with spin. DFT starts from a learned potential's guess (PET-MAD or PET-OMat) where that lies near the starting structure, and from the starting structure too where the guess goes far. A few collinear magnetic orders are tried wherever a moment survives, and the relaxation keeps the starting symmetry unless such an order lowers it. All this is at 0 K, for perfectly ordered crystals, without zero-point energy, spin–orbit coupling, a Hubbard U or long-range dispersion forces. VASP gives the energies, forces and stresses, and our own optimiser moves the atoms and the cell, with the stress corrected for the finite cutoff."}, "values": {"volume_Å3_per_atom": 13.77, "density_g_per_cm3": 4.19, "formation_energy_eV_per_atom": -1.627, "cohesive_energy_eV_per_atom": 4.45, "band_gap_eV": 4.04, "least_direct_gap_eV": 4.1, "magnetic_order": "none"}, "structure": {"cell": {"a": 4.999, "c": 11.448}, "sites": [["Ga", "3a", 0.4499, 0, "1/3"], ["As", "3b", 0.4487, 0, "5/6"], ["O", "6c", 0.0781, 0.6816, 0.2837], ["O", "6c", 0.1004, 0.7039, 0.7952]], "relaxed_in": "r²SCAN", "starting_structure": "a measured one from the Crystallography Open Database", "before_relaxation": {"space_group": "P3_121", "cell": {"a": 4.993, "c": 11.366}, "sites": [["Ga", "3a", 0.4504, 0, "1/3"], ["As", "3b", 0.4499, 0, "5/6"], ["O", "6c", 0.091, 0.6915, 0.2859], ["O", "6c", 0.0955, 0.6965, 0.7912]]}}, "measured": ["Measured at 293 K: a = 4.993 Å and c = 11.366 Å (Revue de Chimie Minerale 20, 338, 1983; COD 1518033). The relaxed volume is 1.0% larger. In the measured cell, the relaxed fractional coordinates put every atom within 0.07 Å of its measured place."], "notes_on_the_results": {"notes": ["Relaxed GaAsO₄: space group P3_121, 18 atoms in the primitive cell, 13.77 Å³ per atom, 4.19 g/cm³", "Neighbours: Ga has 4 O (2 at 1.83 and 2 at 1.84 Å) [GaO₄ tetrahedron, angles 105 to 113°]. As has 4 O (2 at 1.68 and 2 at 1.69 Å) [AsO₄ tetrahedron, angles 107 to 113°]. O1 has 1 As at 1.69 Å and 1 Ga at 1.83 Å (As–O–Ga 129°). O2 has 1 As at 1.68 Å and 1 Ga at 1.84 Å (As–O–Ga 128°).", "Formation energy: −1.627 eV per atom, from α-Ga (space group Cmce), black As (space group Cmce, not its usual form) and O₂ molecules.", "Magnetism: no moments survive from a start with parallel spins.", "Band gap (r²SCAN): 4.04 eV, indirect, from M to Γ. The least direct gap is 4.10 eV, at Γ."]}, "run_times": {"this_calculation": ["VASP, r²SCAN single point, 2 runs (18 atoms): 4.5 min (36 k-points, spin-polarised, light settings) and 6.8 min (108 k-points) on 4 vCPUs (Intel Xeon).", "The learned potential PET-OMat, finite-difference Hessian to precondition DFT's relaxation (18 atoms): 10 s on 4 vCPUs (AMD EPYC).", "VASP, r²SCAN relaxation (18 atoms, 36 k-points, 3 steps): 4.2 min on 16 vCPUs (AMD EPYC).", "VASP, r²SCAN single point with band energies, 2 runs (18 atoms, 50 k-points): 3.7 min (bands at 27 k-points) and 6.4 min (bands at 78 k-points) on 16 vCPUs (AMD EPYC).", "Together these used 4.6 vCPU-hours."]}}